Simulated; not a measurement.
{"property": "binding of a point defect to a dislocation", "host": "GaSb", "host_structure": "zinc-blende", "dislocation": "90° Shockley partial", "burgers_vector": "1/6⟨112⟩, 2.50 Å long", "line": "⟨110⟩", "glide_plane": "{111}", "core": "Ga core", "form": "glide set, with the double-period reconstruction", "defect": "Ge in place of Ga", "series": ["Substitutes for Ga, and its vacancy, at the 90° Shockley partial (Ga core; double period) in GaSb, by defect", "Ge in place of Ga at the dislocations of GaSb, by dislocation"], "definition": "The defect's energy in the perfect crystal less that at its best place found at the core, each over the same cell without it, so that a positive value means attraction. The defect is defined by the atoms added and removed, and may take any shape. The main value has the Fermi level at the middle of each method's own gap, and on each side the charge that HSE06 makes stable there, among those found. The cores' own bands keep their filling.", "cell": "A periodic cell of 576 atoms, 17.3 Å long along the line, has two straight dislocations of opposite sign, joined by a ribbon of intrinsic stacking fault. Each lies 21 Å from the nearest other, and the cell was strained to cancel its mean stress, except along the line. The two cores are chemically unlike, and can carry opposite charges, which shifts each one's electrostatic potential. One dislocation takes the defect.", "method": "Plane-wave PAW DFT in our DFT code, at 0 K, with no vibrations or spin–orbit coupling. Every run has a cutoff of 330 eV (the middle of its fade, and below the program's default for many elements), with our DFT code's larger frozen core for Sb, and Gaussian smearing of 0.01 eV. r²SCAN relaxed the structures, at its own lattice. The values in HSE06 and a dielectric-dependent r²SCAN hybrid (6.4% exact exchange, which is 1/ε∞ in r²SCAN) are single points on those. Each supercell's energy follows our DFT code's search for lower electronic states, magnetic ones included. The reference is a perfect supercell of 576 atoms with the same length along the line. Forces are under 0.02 eV/Å, at the k-point (¼, ¼, ¼). Charged cells have Kumagai and Oba's correction, with r²SCAN's static permittivity (a mean of 16.8), and the two cells are aligned by the potential at the atoms farthest from the cores. A charge counts only where our own test finds its carriers bound to the defect, and not spread through the cell or along a core. A carrier that only a hybrid's own relaxation would trap is missed.", "search": "At the core the learned potential PET-MAD made 64 relaxations, from unlike sites and from random leaps. At each charge of the main search another learned potential relaxed 44 starts. DFT relaxed 12 structures: the lowest of those and some sites picked for their strain or bonding, and at other charges its own lowest and some with a bond opened. The perfect crystal was searched likewise, with 6 in DFT.", "known_errors": "This kind of calculation missed its small check against measurements. In Si, r²SCAN binds neutral O 44% and neutral B 90% more strongly than measured, and neutral Au 53% more weakly, though measurements average over sites. A weaker check of sites, mostly against images of nitride alloys, passed with 9 of 10: in eight cases in GaN, AlN and diamond (four from one experiment) r²SCAN puts the solute on the observed side of the core, as its size alone would, and in GaN it picks the dislocation that gathers more Al, but not the one that gathers more Mg. Binding energies in other hosts, and the charge levels, are unchecked. In 15 repeats, a cell with 1.8 times the atoms changed r²SCAN's binding by 0.025 eV (3%) on average, and by up to 0.08 eV (20%) for a charged dopant in GaAs. In 5, a longer line changed it by 0.016 eV (1%) on average. In 29 random cases, two searches from different seeds, one twice as wide and neither with exchanges of atoms, gave main values within 0.05 eV in 25. For a vacancy and an interstitial in SiC they differed by 0.6 and 0.7 eV (19 and 66%). In 6 cases the energy at some charge differed by over 0.1 eV, so the other charges and the levels are less sure. On 67 bindings in 14 semiconductors, r²SCAN in VASP differed by 0.024 eV (2%) on average, and at most by 0.18 eV (43%), for Cu in InP. That leaves out five in which VASP ended in another spin state, and those in which it gave no value. In 58 tests of r²SCAN, PBEsol and RPBE on small cells, these settings gave forces within 0.5% of those at 600 eV with the default cores.", "doubts": ["A charged defect's binding here includes the electrostatic potential of a charged line, which depends on the distance to the other core, and in a real crystal on its screening.", "Some of these results are doubtful; see the notes after them."], "charge": {"at_the_core": 1, "in_the_perfect_crystal": 1}, "binding_energy_eV": {"r²SCAN": 0.62, "HSE06": 0.65, "dielectric-dependent r²SCAN hybrid": 0.64}, "agreement": "All find attraction. They span 0.03 eV, or 5% of their mean size.", "by_charge": {"+1": {"r²SCAN at the core": "1 Ga + 3 Sb at 2.59–2.74 Å, 0.0 μB", "r²SCAN in the perfect crystal": "4 Sb at 2.68 Å, 0.0 μB", "binding_eV": {"r²SCAN": 0.62, "HSE06": 0.65}}, "0": {"r²SCAN at the core": "probably leaves carriers on the other dislocation", "r²SCAN in the perfect crystal": "4 Sb at 2.70 Å, 1.0 μB, and metastable, as freeing carriers to a band gains 0.26 eV"}, "−1": {"r²SCAN at the core": "changes the other dislocation's bonds, probably by passing carriers to it", "r²SCAN in the perfect crystal": "3 Sb + 3 Ga at 2.68–3.20 Å, 0.0 μB, and metastable, as freeing carriers to a band gains 0.94 eV"}}, "charge_levels": {"about": "Transitions between the charges that count, in eV above the perfect crystal's valence edge, so with no shallow, hydrogen-like ones. HSE06 has only the charges that r²SCAN makes stable, or nearly so, in or near its gap, at the core or in the crystal. The core's are given only within the window in which the clean core stays neutral, as judged by the clean array's bands and by opening a bond to trap two carriers.", "r²SCAN": {"crystal's_gap": 0.42, "in_the_perfect_crystal": "none found", "window": [0.07, 0.37], "at_the_core": "none found", "binding_eV_with_the_Fermi_level_at_the_window's_ends": [0.62, 0.62]}, "HSE06": {"crystal's_gap": 0.78, "in_the_perfect_crystal": "none found", "window": [0.1, 0.68], "at_the_core": "none found", "binding_eV_with_the_Fermi_level_at_the_window's_ends": [0.65, 0.65]}}, "by_place": {"about": "r²SCAN's binding at each unlike place that it relaxed, with the charge +1 there and in the perfect crystal.", "columns": ["x from the core's middle (Å)", "y", "the clean site's volume (% over the crystal's)", "nearest atoms", "binding (eV)"], "rows": [[-3.1, 0.3, -1.6, "1 Ga + 3 Sb at 2.59–2.74 Å", 0.62], [3.0, 0.4, -0.6, "1 Ga + 3 Sb at 2.59–2.75 Å", 0.62], [-0.8, 0.4, -4.4, "1 Ga + 3 Sb at 2.55–2.72 Å", 0.61], [2.4, 3.8, -5.5, "4 Sb at 2.63–2.67 Å", 0.42], [-0.2, -3.3, 6.4, "4 Sb at 2.69–2.77 Å", 0.11], [10.1, -10.5, 0.1, "4 Sb at 2.68 Å", 0.0, "between the dislocations"]]}, "structures_in_r²SCAN": {"about": "Of the main states. Atoms are given in Å from the guest, with z along the line, and at the core y normal to {111}. The crystal's nearest neighbours are 2.66 Å apart. A Löwdin charge depends on its basis, and suits only a comparison of the two places.", "clean_core": {"period_ang": 8.67, "in_8.67_ang_of_line": {"rings_of_3_4_5_or_7_atoms": {"5": 4, "7": 8}, "atoms_without_their_four_usual_neighbours": {"Ga bonded to 1 Ga and 3 Sb": 4}}, "shortest_and_longest_bonds_ang": {"Ga–Sb": [2.61, 2.79], "Ga–Ga": [2.49, 2.5]}, "least_and_greatest_bond_angle_deg": [91, 135]}, "at_the_core": {"ang_from_the_core's_middle": 3.1, "side": "level with its middle", "clean_site's_Voronoi_volume_percent_over_the_crystal's": -1.6, "clean_site's_neighbours": {"Ga": 1, "Sb": 3}, "electron's_potential_energy_at_the_clean_site_over_the_far_atoms'_eV": 0.56, "nearest_atoms": "1 Ga + 3 Sb at 2.59–2.74 Å", "ang_off_its_site": 0.03, "host_atoms_that_moved_over_0.3_bonds": 0, "Lowdin_charge_e": -0.08, "moment_added_to_the_cell_muB": 0.0, "charge_correction_eV": 0.04, "atoms": ["Ge 0.00 0.00 0.00", "Ga 2.36 -0.01 1.06", "Sb -1.48 -1.08 1.92", "Sb -0.60 2.58 -0.33", "Sb -1.16 -1.02 -2.27", "Ga 1.88 3.45 -0.47", "Sb 3.85 -1.06 -0.83", "Ga -0.21 -0.21 4.08", "Ga -0.88 -3.72 1.82", "Sb 3.00 2.50 1.70", "Ga -1.79 3.40 1.88", "Sb 2.24 -1.09 3.54", "Ga -3.97 -0.18 1.86", "Ga -3.77 -0.18 -2.41", "Ga -0.83 -3.71 -2.43", "Sb 0.62 -4.47 -0.31", "Ga -1.79 3.37 -2.57", "Ga -0.18 -0.21 -4.60", "Sb -0.54 2.46 4.00", "Sb 3.08 2.49 -2.67"]}, "in_the_perfect_crystal": {"nearest_atoms": "4 Sb at 2.68 Å", "ang_off_its_site": 0.0, "host_atoms_that_moved_over_0.3_bonds": 0, "Lowdin_charge_e": -0.07, "moment_added_to_the_cell_muB": 0.0, "charge_correction_eV": 0.04, "atoms": ["Ge 0.00 0.00 0.00", "Sb 0.00 2.68 0.00", "Sb -2.52 -0.89 0.00", "Sb 1.26 -0.89 2.19", "Sb 1.26 -0.89 -2.19", "Ga -1.27 3.54 -2.20", "Ga 1.24 -3.57 2.15", "Ga 3.78 0.02 2.15", "Ga -3.76 0.02 -2.20", "Ga 3.78 0.02 -2.15", "Ga 1.24 -3.57 -2.15", "Ga -1.27 3.54 2.20", "Ga -3.76 0.02 2.20", "Ga -2.49 -3.57 0.00", "Ga 2.54 3.54 0.00", "Ga -0.02 0.02 -4.35", "Ga -0.02 0.02 4.35"]}}, "notes_on_the_results": {"doubts": ["Our DFT code warned of gap_may_close in HSE06 and the dielectric-dependent r²SCAN hybrid."]}, "run_times": ["r²SCAN relaxation of the host alone in the dipole's cell, with a search for lower electronic states, in our DFT code (576 atoms): 64 s on one H100.", "a search of a defect's sites and shapes, with the learned potential PET-MAD, 2 runs (576 atoms): 222 to 286 s each on 16 vCPUs (AMD EPYC 9755).", "r²SCAN relaxation of the defect in the dipole's cell, with a search for lower electronic states, in our DFT code, 12 runs (576 atoms): 59 to 184 s each on one H100.", "relaxations with a learned potential, and not DFT, 6 runs (576 atoms): 5 to 10 s each on one shared H100.", "HSE06 single point of the defect in the dipole's cell, with a search for lower electronic states, in our DFT code, 2 runs (576 atoms): 143 s each on one H100.", "HSE06 single point of the host alone in the dipole's cell, with a search for lower electronic states, in our DFT code (576 atoms): 132 s on one H100.", "r²SCAN relaxation of carriers that the clean core traps, in the dipole's cell, with a search for lower electronic states, in our DFT code, 2 runs (576 atoms): 65 to 146 s each on one H100.", "HSE06 single point of carriers that the clean core traps, in the dipole's cell, with a search for lower electronic states, in our DFT code (576 atoms): 147 s on one H100.", "dielectric-dependent r²SCAN hybrid single point of the defect in the dipole's cell, with a search for lower electronic states, in our DFT code (576 atoms): 170 s on one H100.", "dielectric-dependent r²SCAN hybrid single point of the host alone in the dipole's cell, with a search for lower electronic states, in our DFT code (576 atoms): 180 s on one H100.", "r²SCAN relaxation of the host alone in the perfect supercell, with a search for lower electronic states, in our DFT code (576 atoms): 57 s on one H100.", "r²SCAN relaxation of the defect in the perfect supercell, with a search for lower electronic states, in our DFT code, 6 runs (576 atoms): 61 to 194 s each on one H100.", "HSE06 single point of the defect in the perfect supercell, with a search for lower electronic states, in our DFT code, 2 runs (576 atoms): 143 to 187 s each on one H100.", "HSE06 single point of the host alone in the perfect supercell, with a search for lower electronic states, in our DFT code (576 atoms): 136 s on one H100.", "dielectric-dependent r²SCAN hybrid single point of the defect in the perfect supercell, with a search for lower electronic states, in our DFT code (576 atoms): 169 s on one H100.", "dielectric-dependent r²SCAN hybrid single point of the host alone in the perfect supercell, with a search for lower electronic states, in our DFT code (576 atoms): 161 s on one H100."]}